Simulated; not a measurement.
{"reaction": "Y(EtCp)3 → Y(EtCp)2 + EtCp", "what": "Loss of EtCp from tris(ethylcyclopentadienyl)yttrium as a radical, in the gas", "ligands": {"EtCp": "ethylcyclopentadienyl"}, "about": "Each species is calculated as one uncharged molecule in vacuum, in its lowest form found, whatever its form in a real solid, liquid or vapour. Molecules are chosen to fill series, and some have never been made.", "series": ["Loss of EtCp from M(EtCp)3 as a radical, in the gas", "Loss of X from YX3 as a radical, in the gas"], "method": {"program": "The DFT code, in Gaussian basis sets, with all electrons and scalar relativity (X2C).", "structures": "Shapes, conformers and spins were searched with the learned potential OrbMol-v2. The lowest few of each spin were then relaxed in PBE0-D3(BJ), which also gave the harmonic vibrations. That used x2c-TZVPPall on C and H, and the energies' basis on other atoms.", "energies": "Single points on those structures, each with a search for lower electronic states, in x2c-TZVPPall (quadruple zeta from K on) with added diffuse functions, and with no counterpoise correction. Open shells are unrestricted, and so is a singlet where that lowers it. Each species has the spin that is lowest in ωB97M-V, which is the main method. ωB97M(2) is a double hybrid. Its second-order term can fail badly for a partly filled d shell, above all in the first row.", "thermal_terms": "An ideal gas at 1 bar, of rigid rotors with PBE0-D3(BJ)'s unscaled harmonic vibrations. The entropy of modes under about 100 cm⁻¹ is damped by Grimme's formula. Only one conformer counts, so entropies and free energies of floppy molecules are rough. All the methods share these terms, and the spin–orbit shift.", "charges_and_bond_orders": "Intrinsic charges and spin populations come from the DFT code's own form of intrinsic atomic orbitals, and bond orders are Wiberg–Mayer indices in similar orbitals.", "spin_orbit_coupling": "Its shift is that of self-consistent two-component PBE0, in a triple-zeta basis with spin–orbit core potentials on heavy atoms. A light degenerate radical has its first-order lowering instead, and a free F, Cl or Br atom has its hydride's shift plus that lowering (an atom's from the DFT code's built-in PBE atom)."}, "check_against_measurements": "This reaction counts as unchecked, as the check had too few cases like it. On 30 measured transition metals' bond enthalpies (nearly all to F, Cl or methyl, and none of them to Zr or Hf), ωB97M-V is off by a mean of 18 kJ/mol (4.8%), and passes the marks that were set beforehand.", "check_of_the_search": "Of 139 random reactions that were searched again, with 2.5 times the effort and other random starts, 0 of 263 species and 2 of 32 saddles came out over 4 kJ/mol lower. The largest fall in a barrier was 41 kJ/mol (13%). The reaction enthalpies moved by a mean of 0.1 kJ/mol (0.04%). That leaves out 1 whose repeat hadn't ended.", "products_less_reactants": {"enthalpy_at_298_K_kJ_per_mol": {"ωB97M-V": 403.2, "PBE0-D3(BJ)": 379.7, "r²SCAN-D4": 371.6, "ωB97M(2)": 398.9}, "agreement": "The 4 values agree on its sign. They span 32 kJ/mol, or 8% of ωB97M-V's.", "its_parts_kJ_per_mol": {"ωB97M-V electronic energy": 415.3, "spin–orbit shift": 0.0, "PBE0-D3(BJ) zero-point energy": -12.4, "heating to 298 K": 0.3}, "PBE0-D3(BJ)_entropy_at_298_K_J_per_mol_K": 214, "ωB97M-V_Gibbs_energy_at_1_bar_kJ_per_mol": {"298 K": 339, "500 K": 294, "700 K": 249}, "D3(BJ)_dispersion's_part_of_PBE0's_value_kJ_per_mol": 35.3}, "the_broken_bond_in_PBE0-D3(BJ)": {"ligand": "EtCp", "binds": "by 5 of its 5 possible donor atoms", "distances_Å": {"Y–C": [2.644, 2.65, 2.664, 2.7, 2.715]}, "sum_of_those_bonds'_orders": 0.99, "ligand's_intrinsic_charge_e": -0.41, "ligand's_Bader_charge_e": -0.65, "electronic_energy_to_part_the_unrelaxed_fragments_kJ_per_mol": 431, "their_relaxation_afterwards_kJ_per_mol": {"the rest": -22, "the ligand": -18}}, "ceilings_on_the_rate": {"method": "A rough ceiling, as no path was searched: the equilibrium constant, times the rate at which the two products would rejoin if every collision of hard spheres 5 Å across did so, and at most kT/h. A barrier to rejoining, a change of spin or the need to line up makes the real rate lower, perhaps by powers of ten. It's the forward rate alone, in the high-pressure limit, so a small molecule at a reactor's pressure can be far slower, and a surface far faster. The rates aren't checked against measurements, and an error of 10 kJ/mol changes one 8-fold at 300 °C. The methods share their entropies, whose error can be tenfold too, and isn't in the spread.", "200 °C": {"log10_of_the_rate_per_s": {"ωB97M-V": -23.5, "PBE0-D3(BJ)": -20.9, "r²SCAN-D4": -20.0, "ωB97M(2)": -23.0}, "spread_across_methods_in_powers_of_ten": 3.5, "in_ωB97M-V": {"set_by": "the products' parting", "ΔH_kJ_per_mol": 402, "log10_of_the_prefactor_of_exp(−ΔH/RT)_per_s": 20.9}}, "300 °C": {"log10_of_the_rate_per_s": {"ωB97M-V": -15.7, "PBE0-D3(BJ)": -13.5, "r²SCAN-D4": -12.8, "ωB97M(2)": -15.3}, "spread_across_methods_in_powers_of_ten": 2.9, "in_ωB97M-V": {"set_by": "the products' parting", "ΔH_kJ_per_mol": 401, "log10_of_the_prefactor_of_exp(−ΔH/RT)_per_s": 20.8}}, "400 °C": {"log10_of_the_rate_per_s": {"ωB97M-V": -10.2, "PBE0-D3(BJ)": -8.4, "r²SCAN-D4": -7.8, "ωB97M(2)": -9.9}, "spread_across_methods_in_powers_of_ten": 2.5, "in_ωB97M-V": {"set_by": "the products' parting", "ΔH_kJ_per_mol": 400, "log10_of_the_prefactor_of_exp(−ΔH/RT)_per_s": 20.8}}}, "species": [{"species": "Y(EtCp)3", "name": "tris(ethylcyclopentadienyl)yttrium", "formula": "C21H27Y", "spin": "singlet", "starts_relaxed": {"by the learned potential": 52, "by DFT, until clearly higher": 2}, "in_PBE0-D3(BJ)": {"bonds_to_the_centre": [{"ligand": "EtCp", "count": 3, "binds": "by 5 of its 5 possible donor atoms", "distances_Å": {"Y–C": [2.646, 2.65, 2.668, 2.693, 2.713]}, "sum_of_those_bonds'_orders": 0.98, "ligand's_intrinsic_charge_e": -0.42}], "angles_degrees": {"EtCp–Y–EtCp": [120]}, "centre's_charge_e": {"intrinsic": 1.24, "Bader": 1.94}, "dipole_moment_D": 0.98, "highest_filled_level_eV": -5.44, "orbital_gap_eV": 4.29, "zero_point_energy_kJ_per_mol": 1104.5, "entropy_at_298_K_J_per_mol_K": 660, "strongest_harmonic_infrared_bands_[cm⁻¹,km/mol]": [[786, 231], [790, 169], [863, 114], [3046, 94], [3127, 129]], "atoms_Å": "Y 0.000 0.000 0.000; C 1.464 -0.799 -2.139; C 2.374 -0.684 -1.071; C 3.215 -1.782 -0.498; C 4.399 -2.132 -1.393; C 2.450 0.691 -0.736; C 1.586 1.406 -1.584; C 0.960 0.478 -2.443; H 1.186 -1.720 -2.629; H 2.609 -2.680 -0.338; H 3.586 -1.482 0.486; H 5.006 -2.927 -0.955; H 4.057 -2.465 -2.374; H 5.037 -1.259 -1.545; H 3.086 1.110 0.030; H 1.427 2.473 -1.581; H 0.248 0.712 -3.222; C -0.563 -2.542 -0.520; C -0.926 -2.388 0.840; C -0.324 -3.116 2.001; C -0.934 -4.501 2.193; C -2.050 -1.540 0.875; C -2.360 -1.147 -0.439; C -1.446 -1.783 -1.308; H 0.246 -3.158 -0.882; H 0.757 -3.216 1.862; H -0.463 -2.530 2.914; H -0.485 -5.016 3.045; H -2.009 -4.428 2.365; H -0.783 -5.116 1.304; H -2.567 -1.228 1.770; H -3.175 -0.501 -0.735; H -1.429 -1.699 -2.384; C 0.564 2.352 1.233; C 0.675 1.366 2.229; C 1.916 1.020 2.991; C 2.120 -0.473 3.201; C -0.624 0.835 2.436; C -1.516 1.492 1.570; C -0.776 2.418 0.806; H 1.383 2.940 0.849; H 2.780 1.441 2.469; H 1.888 1.515 3.968; H 2.197 -1.001 2.246; H 1.290 -0.914 3.754; H 3.036 -0.675 3.759; H -0.888 0.077 3.158; H -2.579 1.316 1.498; H -1.173 3.088 0.057"}}, {"species": "Y(EtCp)2", "name": "bis(ethylcyclopentadienyl)yttrium", "formula": "C14H18Y", "spin": "doublet", "⟨S²⟩_in_ωB97M-V": 0.751, "starts_relaxed": {"by the learned potential": 36, "by DFT, until clearly higher": 3}, "in_PBE0-D3(BJ)": {"bonds_to_the_centre": [{"ligand": "EtCp", "count": 2, "binds": "by 5 of its 5 possible donor atoms", "distances_Å": {"Y–C": [2.604, 2.609, 2.612, 2.618, 2.639]}, "sum_of_those_bonds'_orders": 1.1, "ligand's_intrinsic_charge_e": -0.39}], "angles_degrees": {"EtCp–Y–EtCp": [137]}, "centre's_charge_e": {"intrinsic": 0.79, "Bader": 1.38}, "centre's_intrinsic_spin_population": 0.97, "dipole_moment_D": 0.48, "highest_filled_level_eV": -3.34, "orbital_gap_eV": 1.95, "zero_point_energy_kJ_per_mol": 735.3, "entropy_at_298_K_J_per_mol_K": 529, "strongest_harmonic_infrared_bands_[cm⁻¹,km/mol]": [[776, 74], [785, 171], [3046, 83], [3120, 79], [3224, 98]], "atoms_Å": "Y 0.000 0.000 0.000; C 0.704 0.261 2.508; C 1.820 -0.337 1.881; C 2.415 -1.679 2.185; C 1.449 -2.672 2.807; C 2.345 0.613 0.975; C 1.575 1.792 1.055; C 0.556 1.571 2.001; H 0.086 -0.197 3.266; H 2.843 -2.099 1.270; H 3.264 -1.535 2.863; H 0.581 -2.835 2.164; H 1.935 -3.635 2.975; H 1.082 -2.317 3.771; H 3.212 0.465 0.347; H 1.745 2.700 0.497; H -0.204 2.281 2.296; C 0.624 -2.362 -0.939; C 1.275 -1.448 -1.797; C 2.749 -1.344 -2.027; C 3.218 -2.256 -3.157; C 0.269 -0.740 -2.493; C -0.989 -1.229 -2.076; C -0.771 -2.235 -1.115; H 1.118 -3.063 -0.281; H 3.285 -1.602 -1.110; H 3.015 -0.309 -2.260; H 2.717 -2.001 -4.093; H 2.988 -3.299 -2.933; H 4.295 -2.169 -3.312; H 0.442 0.018 -3.243; H -1.951 -0.890 -2.435; H -1.530 -2.812 -0.609"}}, {"species": "EtCp", "name": "ethylcyclopentadienyl radical", "formula": "C7H9", "smiles": "CCC1=CC=C[CH]1", "spin": "doublet", "⟨S²⟩_in_ωB97M-V": 0.765}], "run_times": ["search over shapes, conformers and spins, with the learned potential OrbMol-v2, 3 runs (16 to 49 atoms): 31 to 642 s each on 4 vCPUs (AMD EPYC).", "PBE0-D3(BJ) relaxations and vibrations, in the DFT code (49 atoms): 540 s on 32 vCPUs (AMD EPYC).", "single points in four functionals, with PBE0's charges and bond orders, in the DFT code (49 atoms): 362 s on 32 vCPUs (AMD EPYC).", "PBE0-D3(BJ) relaxations and vibrations, in the DFT code (33 atoms): 2,146 s on 16 vCPUs (Intel Xeon).", "single points in four functionals, with PBE0's charges and bond orders, in the DFT code (33 atoms): 686 s on 16 vCPUs (AMD EPYC).", "PBE0-D3(BJ) relaxations and vibrations, in the DFT code (16 atoms): 40 s on 8 vCPUs (AMD EPYC).", "single points in four functionals, with PBE0's charges and bond orders, in the DFT code (16 atoms): 56 s on 8 vCPUs (AMD EPYC).", "PBE0 single points without and with spin–orbit coupling, in the DFT code, 2 runs (33 to 49 atoms): 63 to 678 s each on 16 vCPUs (AMD EPYC).", "PBE0 single points without and with spin–orbit coupling, in the DFT code (16 atoms): 65 s on 4 vCPUs (AMD EPYC).", "PBE0-D3(BJ) single points of the two unrelaxed fragments, in the DFT code (33 atoms): 34 s on 16 vCPUs (AMD EPYC)."]}